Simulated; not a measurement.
{"formula": "Bi2NiRhO6", "space_group": "P2_1/c", "property": "plasma frequency and Fermi velocity", "method": {"name": "r²SCAN+U (U = 2.4 eV on Ni)", "program": "The DFT code and BoltzTraP2 26.3.1", "known_error": "In our tests on 28 metals, its plasma frequencies missed the measured ones by 13% in the median and were mostly too high, most of all in the magnets Fe and FeSn, at 1.7 and 2.6 times the measured."}, "notes": ["BoltzTraP2 interpolated the bands from 649 irreducible k-points. The sums over the Fermi surface are at 300 K, without spin–orbit coupling. The plasma frequency is Drude's, unscreened. All electrons are taken to have one mean free path λ, which isn't calculated. Correlations that make electrons heavier are left out.", "These figures depend on the U, and this method can leave a real Mott insulator metallic.", "These are the figures of the magnetic order that is given, and can change much with that order.", "The remaining notes are on the crystal's structure and ground state.", "r²SCAN+U can choose the wrong magnetic order, or give one to a crystal that really has none."], "caution": "Some of these results are doubtful; see the notes after them.", "values": {"plasma_frequency_eV": 1.35, "rms_fermi_velocity_1e5_m_per_s": 1.97, "resistivity_times_mean_free_path_1e-16_ohm_m2": 56.0, "lowest_plasma_frequency_eV": 1.06, "highest_plasma_frequency_eV": 1.57, "resistivity_times_mean_free_path_along_best_axis_1e-16_ohm_m2": 42.9, "resistivity_times_mean_free_path_along_worst_axis_1e-16_ohm_m2": 85.4, "spin_polarisation_of_current_percent": 99}, "structure": {"cell": {"a": 5.425, "b": 5.728, "c": 9.529, "beta": 125.43}, "sites": [["Bi", "4e", 0.2285, 0.0614, 0.7371], ["Ni", "2a", 0, 0, 0], ["Rh", "2d", 0.5, 0, 0.5], ["O", "4e", 0.1475, 0.1815, 0.4671], ["O", "4e", 0.246, 0.7121, 0.4398], ["O", "4e", 0.3593, 0.039, 0.2539]], "relaxed_in": "r²SCAN+U (U = 2.4 eV on Ni)", "starting_structure": "a calculated one from the Alexandria database"}, "ground_state": {"method": "r²SCAN+U", "program": "dft", "energy_above_hull_meV_per_atom": 45, "magnetic_order": "ferrimagnetic"}, "notes_on_the_results": {"notes": ["The plasma frequency is 1.57 eV at 21° from the normal to the ab plane, 1.38 along b and 1.06 at 15° from [10−1], with a root mean square of 1.35.", "The resistivity times λ is 42.9 × 10⁻¹⁶ Ω m² at 20° from the normal to the ab plane, 54.0 along b and 85.4 at 15° from [10−1], with a harmonic mean of 56.0.", "The mean plasma frequency is 1.35 eV for the majority spin and 0.09 eV for the minority spin, which add in squares. In these sums the two spins have 0.21 and 0.01 states per eV and atom, with root-mean-square velocities of 2.01 and 0.66 × 10⁵ m/s. With one relaxation time, the current's spin polarisation is 99%, in favour of the majority spin.", "In this method it has few carriers, whose number rests on a slight overlap of the bands, so these figures are only rough.", "The remaining notes are on the crystal's structure and ground state.", "The crystal comes out as a metal with its U, which suits insulators: a U favours moments, and an order of charges or orbitals that would open a gap can be missed."]}, "run_times": {"this_property": ["r²SCAN+U single point with band energies, 6 runs (20 atoms, 400 k-points, spin-polarised): from 53 s to 2.0 min (both of those: bands at 320 k-points) on 16 vCPUs, summing to 8.5 min.", "BoltzTraP2, band interpolation and Boltzmann transport, 3 runs (20 atoms, 10 bands): from 2 s (248 irreducible k-points) to 4 s (649 irreducible k-points) on 4 vCPUs (AMD EPYC), summing to 9 s.", "Together these used 2.3 vCPU-hours."]}}